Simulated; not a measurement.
{"formula": "Ca2Mn2Si2C", "space_group": "C2/m", "property": "altermagnetism and spin splitting", "method": {"name": "r²SCAN", "program": "dft", "known_error": "Its classing of a given order agreed with a second analysis for all 137 antiferromagnets in our tests, so it is as sure as the calculated order and structure."}, "notes": ["These values belong to the calculated collinear order, which may well not be the real one, and another order would have others.", "In the calculated order, spins are opposed in all of the Mn–Mn pairs at 2.91 Å and in none at 3.68 Å. The real crystal's pattern can be another.", "The remaining notes are on the crystal's structure and ground state.", "r²SCAN can give a metal moments that are too large, or that the real one lacks, and can choose the wrong order."], "values": {"is_altermagnet": false, "largest_spin_moment_within_a_sphere_μB": 2.41}, "structure": {"cell": {"a": 10.888, "b": 4.055, "c": 7.082, "beta": 129.83}, "sites": [["Ca", "4i", 0.4312, 0, 0.7004], ["Mn", "4i", 0.1989, 0, 0.0844], ["Si", "4i", 0.1442, 0, 0.6956], ["C", "2a", 0, 0, 0]], "relaxed_in": "r²SCAN", "starting_structure": "a calculated one, made by putting other elements into a structure from the Materials Project or the Crystallography Open Database and relaxing it with the learned potential PET-OMat"}, "ground_state": {"method": "r²SCAN", "program": "dft", "energy_above_hull_meV_per_atom": 70, "magnetic_order": "antiferromagnetic"}, "notes_on_the_results": {"notes": ["It isn't an altermagnet, since a translation takes one spin's atoms to the other's, which makes the two spins' bands the same at every k-point. None of the orders that were searched is one."]}}